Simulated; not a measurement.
{"formula": "Ba2In5P5", "space_group": "Pnma", "property": "point defect", "of": {"defect": "Se on P's site", "site": ["P", "4c", 0.3849, 0.25, 0.5116]}, "method": {"name": "HSE06 supercell at one k-point, with the atoms held where r²SCAN+rVV10 left them after a search in PBEsol, and corrected for its size", "program": "VASP 6.6.1, with our DFT code for the band gap and the permittivities, and pydefect 0.10.1 for the correction"}, "notes": ["Only the nearest neighbours are listed, so longer bonds may be left out.", "A shallow level's depth isn't the hybrid's own, since the model takes its mass and permittivity from the study in r²SCAN."], "caution": "Some of these results are doubtful; see the notes after them.", "values": {"host_band_gap_eV": 0.86, "stable_charges": [1, 0], "transition_levels": [{"charges": "+1/0", "above_valence_band_eV": 0.84, "below_conduction_band_eV": 0.02, "kind": "shallow donor"}]}, "structure": {"cell": {"a": 17.316, "b": 4.17, "c": 17.519}, "sites": [["Ba", "4c", 0.0196, 0.25, 0.1216], ["Ba", "4c", 0.0415, 0.25, 0.63], ["In", "4c", 0.1576, 0.25, 0.3102], ["In", "4c", 0.1717, 0.25, 0.9412], ["In", "4c", 0.2897, 0.25, 0.6258], ["In", "4c", 0.3134, 0.25, 0.2767], ["In", "4c", 0.3298, 0.25, 0.9725], ["P", "4c", 0.084, 0.25, 0.4412], ["P", "4c", 0.1046, 0.25, 0.8088], ["P", "4c", 0.3025, 0.25, 0.1249], ["P", "4c", 0.3849, 0.25, 0.5116], ["P", "4c", 0.3917, 0.25, 0.7353]], "relaxed_in": "r²SCAN+rVV10", "starting_structure": "a measured one from the Crystallography Open Database"}, "ground_state": {"method": "r²SCAN+rVV10", "program": "our DFT code", "energy_above_hull_meV_per_atom": 0, "magnetic_order": "none"}, "notes_on_the_results": {"notes": ["Charges from +1 to −1 were calculated, in a supercell of 144 atoms whose images lie 12.5 Å apart. There, at one mean-value k-point, away from Γ, VASP relaxed 13 defect structures with PBEsol, and then, with r²SCAN+rVV10, the best at each charge that the defect held. A relaxation stops, often at its first step in the second functional, once it is predicted to gain under 4 meV more in the first or 8 meV in the second, and that gain is counted. One that runs out of steps may have up to 50 meV left. The size correction (after Kumagai and Oba) uses a static permittivity of 18 to 22 by axis. Of three sites it is on the one that is lowest at a charge of +1, by 0.20 and 0.40 eV in PBEsol. Its other charges were started only there, and on another site its levels may differ. Of the five sites that P has, only three were calculated.", "VASP then ran HSE06 on three of the defect's structures and on the perfect cell, with the atoms held. Those are the states that were stable in r²SCAN or might become so, and the hybrid hasn't tested any other charge. The valence-band top is the perfect cell's highest level, moved by r²SCAN's step from its k-point to the true top, and the gap of 0.9 eV is HSE06's by our DFT code.", "As the Fermi level rises through the gap, the defect's charge goes from +1 to 0. (+1/0) is shallow: no deeper state of its electron was found, and a hydrogen-like model with a calculated band mass of 0.47 free-electron masses binds it by roughly 0.016 eV. No negative state was found to be stable in the gap (though the crossing (+1/−1) lies only 0.15 eV inside the conduction band).", "Counting from the valence-band top, the study from r²SCAN+rVV10's energies, in the same gap, has (+1/0) shallow, about 0.016 eV from the conduction-band bottom by a hydrogen-like model.", "At a charge of +1, it has 3 In at 2.73 to 2.79 Å, where P had 3 In at 2.61 Å.", "In HSE06 some of the charge is in a band at a charge of 0, so that state is left out.", "At a charge of −1 the extra electrons spread widely from each of the search's usual starting structures that settled in PBEsol, whose conduction band lies too low. So four distorted starting structures were relaxed again at a k-point where that band lies 0.29 eV higher. The lowest structure that kept those electrons localised was relaxed in r²SCAN+rVV10 at the usual k-point, and kept them there too.", "These further numbers aren't settled. A state at a charge of 0 isn't counted, since some of the charge is in a band. If it is counted, then by HSE06's own states, at +1, 0 and −1, (+1/0) lies 0.11 eV inside the conduction band. The energy of so spread an electron depends on the cell. At its one k-point, the perfect crystal's lowest empty level lies 0.24 eV above the conduction-band bottom, and the electron gains up to 0.03 eV by exchange with itself.", "The remaining notes are on the crystal's structure and ground state.", "At its size, the gap in r²SCAN+rVV10 is typically 20 to 40% too narrow, by our tests, and can be under half the real one."], "on_the_method": {"known_error": "Twenty donors' levels were 0.13 eV from measured ones on average, but the eight deeper than 0.1 eV were 0.3 off and the worst 1.2."}}, "run_times": {"this_property": ["Our DFT code, r²SCAN single point (48 atoms, 8 k-points): 37 s on 4 vCPUs (AMD EPYC).", "Our DFT code, r²SCAN single point (48 atoms, 40 k-points): 25 s on 16 vCPUs (AMD EPYC).", "Our DFT code, r²SCAN single point with band energies, 2 runs (48 atoms, 24 k-points): 30 s (bands at 5 k-points) and 77 s (bands at 68 k-points) on 16 vCPUs (AMD EPYC).", "Our DFT code, HSE06 single point with band energies (48 atoms, 5 k-points, bands at 1 k-point): 4.8 min on 32 vCPUs (AMD EPYC).", "Our DFT code, r²SCAN single point with band energies (48 atoms, 24 k-points, bands at 4 k-points): 43 s on 4 vCPUs (Intel Xeon 6975P-C).", "Our DFT code, r²SCAN DFPT Γ-point phonons, permittivity and Born charges with their ground state (48 atoms, 40 k-points, further k-points of its own for the field's response): 27 min on 16 vCPUs (AMD EPYC).", "pydefect, finite-size charge corrections, 18 runs: 2 to 4 s each on 4 vCPUs, summing to 49 s.", "Its runs, timed or not, include those on the perfect crystal, and the semilocal search for the defect's structures."]}}